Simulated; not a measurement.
{"formula": "SrIrIn5", "space_group": "P4/mmm", "property": "surface energy and work function", "of": {"face": "(0 0 1)", "terminations": ["SrIn, with 2 In at 2.36 Å beneath it as cut", "2 In, with Ir at 1.47 Å beneath it as cut"]}, "method": {"name": "r²SCAN on a slab", "program": "dft", "known_error": "In our r²SCAN tests, work functions were 0.2 eV too low on average and up to 0.7 (37 faces of 16 crystals), and five elements' mean surface energies within 21% of measurement; compounds' are untested."}, "notes": ["The surface stress is rough: in our test on one face of a metal, it went from 0.8 to 1.9 N/m with the mesh and the thickness.", "The cut breaks 17.9 In–In (3.34 Å) and 17.9 Sr–In (3.34 Å) bonds per nm², for the two new faces together.", "The slab's two sides differ, so its energy and stress are their means, and any pair of numbers is in the order of the terminations.", "The slab is bare and stoichiometric. A learned potential (PET-OMat) chose its cut and starting positions, from which r²SCAN relaxed it, with its middle held. A reconstruction may have been missed, and no other thickness was tried.", "The values leave out spin–orbit coupling."], "structure": {"cell": {"a": 4.728, "c": 7.658}, "sites": [["Sr", "1a", 0, 0, 0], ["Ir", "1b", 0, 0, 0.5], ["In", "1c", 0.5, 0.5, 0], ["In", "4i", 0, 0.5, 0.3078]], "relaxed_in": "r²SCAN", "starting_structure": "a calculated one from the Alexandria database", "slab": {"atoms": 14, "thickness_A": 15.3, "surface_cell": {"a": 4.73, "b": 4.73, "gamma": 90.0}}}, "values": {"mean_surface_energy_J_per_m2": 0.68, "work_function_eV": [2.92, 3.9], "mean_tensile_surface_stress_averaged_over_directions_N_per_m": 1.3, "outer_atoms_move_out_from_slab_middle_A": [{"Sr": 0.2, "In": -0.25}, {"In": 0.0}]}, "ground_state": {"method": "r²SCAN", "program": "dft", "energy_above_hull_meV_per_atom": 28, "magnetic_order": "none"}, "run_times": {"this_property": ["The learned potential PET-OMat, first guess at the structure, which DFT may not use (7 atoms): 12 s on 4 vCPUs (AMD EPYC).", "The learned potential PET-OMat, screening and relaxations of candidate slabs, 3 runs (at most 112 atoms): from 78 s (1 face) to 5.7 min (13 faces) on 16 vCPUs (AMD EPYC), summing to 8.3 min.", "r²SCAN relaxation in a fixed cell, 5 runs (cell with vacuum): from 35 s (14 atoms, 64 k-points, 4 steps) to 4.0 min (56 atoms, 20 k-points, 7 steps) on 16 vCPUs (Intel Xeon), summing to 8.8 min.", "r²SCAN single point, 4 runs: from 26 s (7 atoms, 1,296 k-points) to 1.7 min (7 atoms, 1,428 k-points) on 4 vCPUs (Intel Xeon), summing to 4.3 min.", "r²SCAN single point, 6 runs: from 31 s (14 atoms, 672 k-points) to 2.4 min (56 atoms, 42 k-points, cell with vacuum) on 16 vCPUs (Intel Xeon), summing to 8.1 min.", "Together these used 7.0 vCPU-hours.", "These runs were for 5 cuts of its faces together."]}}